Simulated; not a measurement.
{"formula": "ErBi", "space_group": "Fm-3m", "property": "Seebeck coefficient against doping and temperature", "of": {"carriers": "electrons"}, "method": {"name": "Boltzmann equation at a constant relaxation time, on r²SCAN's bands with spin–orbit coupling and without rVV10", "program": "VASP 6.6.1 and BoltzTraP2 26.3.1", "known_error": "In our tests on six undoped semimetals at 300 K, it had the wrong sign in four, and missed the measured coefficients by 9 to 177 μV/K. In later tests with our DFT code on ScAs and WSi₂, whose bands overlap by over 1 eV, it had the right signs, and missed their small coefficients by up to 7 μV/K. Our only test on a doped crystal whose bands overlap by over 0.1 eV in r²SCAN was Cu₃SbSe₄, which is really a semiconductor, and there it missed measured coefficients by up to 340 μV/K."}, "notes": ["The bands are VASP's, with its own PAW files, since our DFT code can't give spin–orbit coupling with the PAW files that we made to hold 4f in the core. So their gap without the coupling can differ from the ground state's.", "Each mass is that of one parabolic band with as many electrons and the same conductivity or Seebeck coefficient. Those are of the electrons alone, and count the undoped crystal's own among them.", "While one sign of carrier conducts, the coefficient depends on how the relaxation time changes with energy, and not on its length. The second set of values has scattering in proportion to the density of states, which in doped crystals missed measurements by more, nearly always falling short, and sometimes had the wrong sign. Among undoped semimetals it had the measured sign in CoSi, NbP, NbAs, TaAs and ScAs, but on r²SCAN's bands not in Fe₂VAl.", "Doping only moves the Fermi level in the static crystal's bands, which is crude at 10²¹ per cm³. Phonon drag and polarons are left out, and whether the crystal can be so doped or so heated isn't calculated.", "The remaining notes are on the crystal's structure and ground state.", "Er is calculated as trivalent, with its 4f electrons held in the core, so their moment and levels are left out. Its PAW file is pslibrary's, regenerated with an added f projector that was set by agreement with VASP.", "The ground state's values with spin–orbit coupling are our DFT code's without it, plus the changes that VASP finds in r²SCAN, since our DFT code can't add it with our PAW files that hold 4f electrons in the core."], "caution": "Some of these results are doubtful; see the notes after them.", "structure": {"cell": {"a": 6.218}, "sites": [["Er", "4a", 0, 0, 0], ["Bi", "4b", 0.5, 0.5, 0.5]], "relaxed_in": "r²SCAN+rVV10", "starting_structure": "a measured one from the Crystallography Open Database"}, "values": {"net_doping_per_cm3": [1e+18, 1e+19, 1e+20, 1e+21], "seebeck_coefficient_microvolt_per_K": {"300 K": [-6, -6, -7, -8], "600 K": [-12, -12, -13, -17], "900 K": [-18, -18, -19, -24]}, "seebeck_coefficient_with_scattering_by_density_of_states_microvolt_per_K": {"300 K": [1, 1, 1, 0], "600 K": [1, 1, 1, 0], "900 K": [2, 2, 1, 0]}, "conductivity_over_relaxation_time_1e18_per_ohm_m_s": {"300 K": [140, 140, 140, 170], "600 K": [140, 140, 140, 170], "900 K": [140, 140, 140, 170]}, "undoped_seebeck_coefficient_microvolt_per_K": {"300 K": -6, "600 K": -12, "900 K": -18}, "undoped_seebeck_coefficient_with_scattering_by_density_of_states_microvolt_per_K": {"300 K": 1, "600 K": 1, "900 K": 2}, "undoped_conductivity_over_relaxation_time_1e18_per_ohm_m_s": {"300 K": 140, "600 K": 140, "900 K": 140}, "undoped_carriers_of_each_sign_per_cm3": {"300 K": 6.4e+20, "600 K": 6.5e+20, "900 K": 6.8e+20}, "fermi_level_above_the_conduction_band_bottom_eV": {"300 K": [0.48, 0.48, 0.5, 0.68], "600 K": [0.48, 0.48, 0.5, 0.67], "900 K": [0.47, 0.47, 0.49, 0.67]}, "conductivity_mass_in_electron_masses": {"300 K": [0.26, 0.26, 0.26, 0.32], "600 K": [0.26, 0.26, 0.27, 0.32], "900 K": [0.27, 0.27, 0.28, 0.33]}, "seebeck_mass_in_electron_masses": {"300 K": [0.58, 0.58, 0.59, 0.71], "600 K": [0.59, 0.59, 0.6, 0.71], "900 K": [0.6, 0.61, 0.62, 0.71]}, "highest_power_factor_over_relaxation_time_1e10_W_per_m_K2_s": {"300 K": 1.2, "600 K": 4.6, "900 K": 9.9}, "doping_at_that_power_factor_per_cm3": {"300 K": 1e+21, "600 K": 1e+21, "900 K": 1e+21}, "seebeck_coefficient_at_that_power_factor_microvolt_per_K": {"300 K": -8, "600 K": -17, "900 K": -24}, "overlap_of_these_bands_eV": 1.49}, "ground_state": {"method": "r²SCAN+rVV10", "program": "our DFT code", "energy_above_hull_meV_per_atom": 0, "magnetic_order_without_4f_moments": "none"}, "notes_on_the_results": {"notes": ["The undoped crystal's own electrons and holes change the coefficient by 10 μV/K or more up to 10²¹ per cm³ at 300 K, up to 10²¹ at 600 K and up to 10²¹ at 900 K, and the second set's often at heavier doping and lower temperature too. Those values hang on the overlap, and on giving electrons and holes the same relaxation time. r²SCAN can close a real gap. In our DFT code and without spin–orbit coupling, HSE06 gives these bands no gap.", "The bands have an overlap of 1.49 eV, against an overlap of 1.03 eV without spin–orbit coupling. A narrow gap or an overlap can change much with the method, and these results with it. The 4f electrons of Er are held in the core. That leaves out their moments, which would scatter the carriers, and their levels, which may lie in the gap and trap them.", "Within 0.3 eV of their bottom, the conduction bands have minima at X (3 valleys). Valleys with a barrier of under 15 meV between them count as one.", "BoltzTraP2 interpolated the bands from 624 k-points that symmetry leaves distinct, and misses further points in and around the overlap by about 1 meV.", "If the real crystal has a gap, even HSE06 may leave it too narrow or closed, since the structure was relaxed without one, which can move the bonds that set it.", "The undoped values hang on the overlap, and the coefficient above all on the assumption that electrons and holes have the same relaxation time. At 300, 600 and 900 K the two sets disagree even in its sign, so the bands alone don't settle it.", "The highest power factor is sought among the dopings of 10¹⁷ to 10²¹ per cm³ that give the coefficient the carriers' own sign, and leave the Fermi level within 0.5 eV of the overlap. At 300, 600 and 900 K it is still rising at one of those limits. At 300, 600 and 900 K its coefficient is under 100 μV/K in size, so the carriers' own conduction of heat would leave a poor thermoelectric."]}, "run_times": {"this_property": ["VASP, r²SCAN single point, 2 runs (2 atoms): 14 s (5×5×5 k-mesh, light settings) and 32 s (12×12×12 k-mesh) on 4 vCPUs (AMD EPYC).", "VASP, r²SCAN single point with band energies (2 atoms, 9×9×9 k-mesh, bands at 72 k-points): 50 s on 4 vCPUs (AMD EPYC).", "VASP, r²SCAN+SOC single point with band energies, 4 runs (2 atoms, 1,024 k-points): from 4.8 min (bands at 35 k-points) to 18 min (bands at 241 k-points) on 4 vCPUs (AMD EPYC), summing to 55 min.", "BoltzTraP2, band interpolation and Boltzmann transport (2 atoms, 8 bands, 624 irreducible k-points): 45 s on 4 vCPUs (AMD EPYC).", "BoltzTraP2, band interpolation and search for valleys (2 atoms, 8 bands, 624 irreducible k-points): 43 s on 4 vCPUs (AMD EPYC).", "Together these used 3.9 vCPU-hours."]}}